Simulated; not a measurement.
{"formula": "SrV6O11", "space_group": "Cc", "property": "a calculation that gave no result", "of": {"calculation": "magnetocrystalline anisotropy", "settings": {"functional": "r2SCAN", "self-consistent": false}}, "method": {"name": "magnetocrystalline anisotropy, for the crystal as relaxed in r²SCAN+U (U = 1 eV on V)", "program": "dft"}, "notes": ["The remaining notes are on the crystal's structure and ground state.", "In our tests on oxides, the gap in r²SCAN with a U missed measured ones by 0.5 eV on average, and was about as often too wide as too narrow.", "r²SCAN+U can choose the wrong magnetic order, or give one to a crystal that really has none.", "With a U, an order of the d orbitals can distort a crystal far more than it really does."], "structure": {"cell": {"a": 5.865, "b": 9.997, "c": 13.029, "beta": 90.26}, "sites": [["Sr", "4a", 0, 0.1691, 0], ["V", "4a", 0.0009, 0.4993, 0.6049], ["V", "4a", 0.0057, 0.0025, 0.7487], ["V", "4a", 0.0057, 0.1631, 0.4974], ["V", "4a", 0.0069, 0.499, 0.893], ["V", "4a", 0.2531, 0.2481, 0.7483], ["V", "4a", 0.2553, 0.2507, 0.2496], ["O", "4a", 0.0029, 0.1624, 0.3396], ["O", "4a", 0.0041, 0.1622, 0.6572], ["O", "4a", 0.006, 0.3272, 0.1674], ["O", "4a", 0.01, 0.3251, 0.8309], ["O", "4a", 0.0104, 0.3491, 0.4991], ["O", "4a", 0.2326, 0.4223, 0.9997], ["O", "4a", 0.2444, 0.0841, 0.8317], ["O", "4a", 0.2449, 0.085, 0.1671], ["O", "4a", 0.2698, 0.0825, 0.4989], ["O", "4a", 0.2746, 0.4138, 0.3309], ["O", "4a", 0.2761, 0.4141, 0.6697]], "relaxed_in": "r²SCAN+U (U = 1 eV on V)", "starting_structure": "a measured one from the Crystallography Open Database"}, "ground_state": {"method": "r²SCAN+U", "program": "dft", "energy_above_hull_meV_per_atom": 5, "magnetic_order": "ferrimagnetic"}, "notes_on_the_results": {"notes": ["The anisotropy is not settled, since the spins' response to spin–orbit coupling comes out unstable. An unstable response may be the method's fault, or the calculated collinear order may be no minimum.", "The remaining notes are on the crystal's structure and ground state.", "The crystal's structure is within 0.1 Å of space group Ama2.", "The crystal's relaxation began in space group P6_3mc with 36 atoms in the primitive cell, and didn't keep that symmetry."]}, "run_times": {"this_calculation": ["r²SCAN single point with force-theorem magnetic anisotropy, stopped by an error, 3 runs (36 atoms, 42 k-points, spin-polarised): 4.1 to 8.1 min each on 16 vCPUs (AMD EPYC), summing to 17 min."]}}